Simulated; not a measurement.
{"formula": "Mo3Cr3B4", "space_group": "Amm2", "property": "magnetic ground state among collinear orders", "method": {"name": "r²SCAN", "program": "dft", "known_error": "On metals of V to Ni other than oxides and halides in our tests, it told rightly whether a magnet has a net moment or is an antiferromagnet in 82 of 96, made strong magnets' net moments 14% too large on average, and gave moments to 13 of 22 that have no magnetic order. Its competing phases and elements may have used any of our builds. Put on one zero, their energies agreed within 0.13 meV per atom in nine of ten, but about one magnetic run in fifty ended in another state."}, "notes": ["The moments are spins alone, and a site's is that within a sphere whose radius is about 0.4 of its atom's shortest bond.", "A label such as Mo1 counts that element's sites, in the structure's order.", "r²SCAN puts the magnetic metals Cr, Fe and Co too low in energy beside many of their compounds, so one that has been made can seem unstable, most of all where that element is among its competing phases.", "Plain r²SCAN's moments in the antiferromagnetic metals that we tested were about right where the measured ones are large, but 1 to 2 μB too high where those are about 2 μB or less. Plain r²SCAN also gives moments, small or large, to many metals that have no magnetic order."], "caution": "Some of these results are doubtful; see the notes after them.", "structure": {"cell": {"a": 3.101, "b": 8.149, "c": 8.1}, "sites": [["Mo", "2a", 0, 0, 0], ["Mo", "4d", 0, 0.1775, 0.3261], ["Cr", "2a", 0, 0, 0.6472], ["Cr", "4e", 0.5, 0.2484, 0.5754], ["B", "2b", 0.5, 0, 0.2117], ["B", "2b", 0.5, 0, 0.4461], ["B", "4e", 0.5, 0.1111, 0.8178]], "relaxed_in": "r²SCAN", "starting_structure": "a calculated one from the Alexandria database"}, "values": {"magnetic_order": "antiferromagnetic", "kind_of_order_is_decided_in_this_method": true, "net_moment_μB_per_formula_unit": 0.0, "site_moments_μB": {"Mo1": [0.14, -0.14], "Cr1": [1.78, -1.78], "Cr2": [0.81, -0.81]}, "list_of_orders": [{"order": "the ground state's order (spins opposed in all of the Cr1–Cr2 pairs at 2.60 Å, none of the Cr1–Cr1 pairs at 3.06 Å, none of the Cr2–Cr2 pairs at 4.03 Å, all at 4.05 Å and all of the Cr1–Cr1 pairs at 5.74 Å)", "energy_meV_per_magnetic_atom": -7.9}, {"order": "spins opposed in half of the Cr1–Cr2 pairs at 2.60 Å, all of the Cr1–Cr1 pairs at 3.06 Å, all of the Cr2–Cr2 pairs at 4.03 Å, all at 4.05 Å and none of the Cr1–Cr1 pairs at 5.74 Å (0.6 to 0.9 μB on Cr)", "energy_meV_per_magnetic_atom": -7.3}, {"order": "spins opposed in all of the Cr1–Cr1 pairs at 3.06 Å and none at 5.74 Å (1.3 μB on only 1/3 of the Cr)", "energy_meV_per_magnetic_atom": -7.2}, {"order": "parallel spins (0.3 μB on Cr)", "energy_meV_per_magnetic_atom": 0}]}, "ground_state": {"method": "r²SCAN", "program": "dft", "energy_above_hull_meV_per_atom": 32}, "notes_on_the_results": {"notes": ["By their coarse meshes of k-points, the list's energies can be several meV off.", "Learned potentials relaxed some other structures of this formula and put them higher, and DFT didn't calculate them, so one may still be lower.", "Spins are opposed in all of the Cr1–Cr2 pairs at 2.62 Å and in none of the Cr1–Cr1 pairs at 3.10 Å. The spins form alternating (101) layers, 1.4 Å apart.", "This is the lowest state found from 16 collinear starts. The list's distances and energies, per Cr, are from rougher runs with fewer k-points, on the structure relaxed from parallel spins. With the two compared states relaxed and with the full k-points, this state lies 11.9 meV per Cr below parallel spins. The list leaves out further states, from −1.8 up."]}}